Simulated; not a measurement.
{"formula": "Ag2CuAsSe4", "space_group": "I-4", "property": "surface energy and work function", "of": {"face": "(1 1 0)", "terminations": ["half a plane of Se, with AgAs at 0.14 Å beneath it as cut", "half a plane of Se, with Se at 1.80 Å and AgCu at 1.96 Å beneath it as cut"]}, "method": {"name": "r²SCAN+rVV10 on a slab", "program": "dft", "known_error": "In our r²SCAN tests, work functions were 0.2 eV too low on average and up to 0.7 (37 faces of 16 crystals), and five elements' mean surface energies within 21% of measurement; compounds' are untested."}, "notes": ["The surface stress is rough: in our test on one face of a metal, it went from 0.8 to 1.9 N/m with the mesh and the thickness.", "The cut leaves half of one plane on each side, and a face that ends in a whole plane can have very different values.", "The cut breaks 6.6 Ag–Se (2.61 to 2.66 Å), 3.3 As–Se (2.39 Å) and 1.1 Cu–Se (2.37 Å) bonds per nm², for the two new faces together.", "The slab's two sides differ, so its energy and stress are their means, and any pair of numbers is in the order of the terminations.", "The slab is bare and stoichiometric. A learned potential (PET-OMat) chose its cut and starting positions, from which r²SCAN+rVV10 relaxed it, with its middle held. A reconstruction may have been missed, and no other thickness was tried.", "The remaining notes are on the crystal's structure and ground state.", "r²SCAN+rVV10 puts Cu's and Ag's filled d levels too high, so such a compound's gap is typically 0.6 to 1.1 eV too narrow, and can close."], "caution": "Some of these results are doubtful; see the notes after them.", "structure": {"cell": {"a": 5.946, "c": 10.825}, "sites": [["Ag", "2a", 0, 0, 0], ["Ag", "2c", 0, 0.5, 0.25], ["Cu", "2b", 0, 0, 0.5], ["As", "2d", 0, 0.5, 0.75], ["Se", "8g", 0.214, 0.2524, 0.622]], "relaxed_in": "r²SCAN+rVV10", "starting_structure": "a calculated one from the Alexandria database", "slab": {"atoms": 48, "thickness_A": 12.6, "surface_cell": {"a": 6.85, "b": 13.73, "gamma": 104.6}}}, "values": {"mean_surface_energy_J_per_m2": 0.5, "work_function_eV": [5.23, 5.43], "mean_tensile_surface_stress_averaged_over_directions_N_per_m": 0.7, "outer_atoms_move_out_from_slab_middle_A": [{"Se": 0.18}, {"Se": -0.77}]}, "ground_state": {"method": "r²SCAN+rVV10", "program": "dft", "energy_above_hull_meV_per_atom": 35, "magnetic_order": "none"}, "notes_on_the_results": {"notes": ["Relaxing forms new Se–Se bonds of 2.38 Å.", "It moves Se atoms by up to 1.9 Å, so the values are of a face that has rearranged, and may no longer end as it was cut.", "The slab has a gap of 0.11 eV, at whose middle the Fermi level is taken.", "Another cut of this face gives 0.46 J/m², as the mean of its two sides."]}, "run_times": {"this_property": ["The learned potential PET-OMat, first guess at the structure, which DFT may not use (8 atoms): 9 s on 4 vCPUs (AMD EPYC).", "The learned potential PET-OMat, screening and relaxations of candidate slabs, 3 runs (at most 112 atoms): from 88 s (1 face) to 5.2 min (14 faces) on 16 vCPUs, summing to 8.3 min.", "r²SCAN+rVV10 relaxation in a fixed cell, 6 runs (cell with vacuum): from 1.7 min (24 atoms, 36 k-points, 9 steps) to 6.5 min (48 atoms, 18 k-points, 15 steps) on 16 vCPUs, summing to 20 min.", "r²SCAN+rVV10 single point, 12 runs: from 22 s (8 atoms, 1,024 k-points) to 3.3 min (24 atoms, 80 k-points, cell with vacuum) on 16 vCPUs, summing to 18 min.", "r²SCAN+rVV10 single point with band energies, 2 runs (48 atoms, cell with vacuum): 2.7 min (50 k-points, bands at 22 k-points) and 3.0 min (32 k-points, bands at 17 k-points) on 16 vCPUs (AMD EPYC).", "Together these used 14 vCPU-hours.", "These runs were for 6 cuts of its faces together."]}}